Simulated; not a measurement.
{"formula": "Ti3Pt3Zn2", "space_group": "Immm", "property": "magnetic moments under pressure", "method": {"name": "r²SCAN, from cells of slightly less and more volume with the shape and atoms relaxed, at 0 K", "program": "dft", "known_error": "In our tests of r²SCAN on three strongly magnetic metals, the net moment's fall with pressure was within 12% of the measured one in two of them, but three times too small in YFe₂, and in 29 crystals whose d ln m/d ln V was 1 or more, another meta-GGA found no magnetic order in half, and typically differed by a factor of two in the rest."}, "notes": ["The values leave out spin–orbit coupling.", "The remaining notes are on the crystal's structure and ground state.", "r²SCAN can give a metal moments that are too large, or that the real one lacks, and can choose the wrong order."], "structure": {"cell": {"a": 3.965, "b": 3.988, "c": 15.086}, "sites": [["Ti", "2a", 0, 0, 0], ["Ti", "4j", 0.5, 0, 0.3762], ["Pt", "2c", 0.5, 0.5, 0], ["Pt", "4j", 0.5, 0, 0.132], ["Zn", "4i", 0, 0, 0.2496]], "relaxed_in": "r²SCAN", "starting_structure": "a calculated one from the Alexandria database"}, "values": {"log_moment_slope_with_log_volume": 1.13, "hydrostatic_bulk_modulus_GPa": 179}, "ground_state": {"method": "r²SCAN", "program": "dft", "energy_above_hull_meV_per_atom": 57, "magnetic_order": "antiferromagnetic"}, "notes_on_the_results": {"notes": ["With 2% less and more volume (steps of 0.02 in ln V), and the shape and atoms relaxed, in the same magnetic order, the pressure changes by +3.76 and −3.40 GPa, which is a bulk modulus of 179 GPa. Each 1% of volume changes a by 0.24%, b by 0.32% and c by 0.44%.", "The integral of the spin density's size, which is 0.29 μB per atom, changes by −2.18% when squeezed and by +2.34% when stretched, so d ln m/d ln V is 1.13."]}, "run_times": {"this_property": ["r²SCAN relaxation in a fixed cell, 7 runs (16 atoms, 450 k-points, spin-polarised): from 33 s (1 step) to 2.8 min (3 steps) on 16 vCPUs, summing to 8.8 min."]}}